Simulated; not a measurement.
{"formula": "C10H12O4", "space_group": "P2_1/c", "property": "relaxed structure and formation energy", "method": {"name": "r²SCAN+rVV10", "program": "dft", "known_error": "On molecular and organic crystals with hydrogen in our tests, none with a Hubbard U, it put 14 formation energies 0.1 eV per atom below their measured enthalpies, and made volumes 5% too small, on average. Its competing phases and elements may have used any of our builds. Put on one zero, their energies agreed within 0.13 meV per atom in nine of ten, but about one magnetic run in fifty ended in another state."}, "notes": ["A learned potential took the relaxation's first steps, and DFT finished it. No distortion of lower symmetry was looked for, except any that an order of spins or orbitals brings, so the crystal may be unstable against one.", "The hull is built from a list of measured and predicted phases of these elements, in the same method. Most of those were relaxed by a learned potential and then loosely by DFT, which in a few left the potential's cell as it was.", "The formation energy leaves out zero-point energy, which matters with so much hydrogen.", "The cohesive energy is relative to free atoms, and not to free molecules.", "An organic compound can lie far above the hull and still keep, since its bonds change only over high barriers.", "The groups are judged by their atoms' distances, and leave out bonds to metals.", "A label such as C1 counts that element's sites, in the structure's order.", "The formation energy is relative to graphite, H₂ molecules and O₂ molecules.", "In a crystal of molecules, the gap in r²SCAN+rVV10 was typically 35 to 45% narrower than by G₀W₀ in our tests."], "values": {"formation_energy_eV_per_atom": -0.349, "energy_above_hull_meV_per_atom": 193, "cohesive_energy_eV_per_atom": 4.83, "band_gap_eV": 5.68, "gap_is_direct": false, "least_direct_gap_eV": 5.75, "density_g_per_cm3": 1.5, "volume_Å3_per_atom": 8.35, "magnetic_order": "none", "covalent_groups_of_non_metals_per_formula_unit": {"C10H12O4": 1}, "dimensions_of_bonding": 0, "is_polar": false, "nearest_neighbours_Å": {"C–H": 1.09, "C–O": 1.2, "C–C": 1.5}, "neighbours": {"C1, C2 and C4": "2 H at 1.09 to 1.10 Å (107 to 110° apart) and 2 C at 1.50 to 1.54 Å (C–C–C 85 to 112°)", "C3": "3 C (2 at 1.51 and 1 at 1.54 Å) and 1 O at 1.52 Å", "C5": "2 O at 1.20 and 1.35 Å (126° apart) and 1 C at 1.50 Å", "H1, H2, H3, H4, H5 and H6": "1 C at 1.09 to 1.10 Å", "O1": "2 C at 1.35 and 1.52 Å (91° apart)", "O2": "1 C at 1.20 Å"}, "lowest_mixture_of_other_formulas": [{"formula": "H2O", "space_group": "R-3", "share_of_atoms": 0.462, "formation_energy_eV_per_atom": -1.067, "structure_is_from": "the Materials Project"}, {"formula": "C", "share_of_atoms": 0.346}, {"formula": "CH4", "space_group": "I-43m", "share_of_atoms": 0.192, "formation_energy_eV_per_atom": -0.258, "structure_is_from": "the Materials Project"}], "energy_above_that_mixture_meV_per_atom": 193}, "structure": {"cell": {"a": 8.369, "b": 5.354, "c": 11.687, "beta": 124.03}, "sites": [["C", "4e", 0.0148, 0.0471, 0.3822], ["C", "4e", 0.0872, 0.1847, 0.6125], ["C", "4e", 0.1652, 0.1436, 0.5247], ["C", "4e", 0.3058, 0.1591, 0.0345], ["C", "4e", 0.454, 0.1368, 0.6035], ["H", "4e", 0.0147, 0.6592, 0.4324], ["H", "4e", 0.0912, 0.6959, 0.1736], ["H", "4e", 0.0823, 0.0066, 0.3269], ["H", "4e", 0.2042, 0.243, 0.7159], ["H", "4e", 0.2808, 0.0936, 0.9373], ["H", "4e", 0.3339, -0.0002, 0.1016], ["O", "4e", 0.3333, 0.5381, 0.0984], ["O", "4e", 0.3773, 0.6105, 0.8483]], "relaxed_in": "r²SCAN+rVV10", "before_relaxation": {"source": "a measured one from the Crystallography Open Database", "space_group": "P2_1/c", "cell": {"a": 8.447, "b": 5.465, "c": 12.172, "beta": 124.14}, "sites": [["C", "4e", 0.0176, 0.0452, 0.388], ["C", "4e", 0.0866, 0.1797, 0.6087], ["C", "4e", 0.1664, 0.1382, 0.5258], ["C", "4e", 0.3079, 0.1701, 0.0369], ["C", "4e", 0.4541, 0.13, 0.6048], ["H", "4e", 0.0034, 0.683, 0.4293], ["H", "4e", 0.0759, 0.677, 0.1596], ["H", "4e", 0.0809, 0.009, 0.3424], ["H", "4e", 0.1908, 0.23, 0.6986], ["H", "4e", 0.2855, 0.117, 0.9524], ["H", "4e", 0.3317, 0.035, 0.0941], ["O", "4e", 0.331, 0.5406, 0.0967], ["O", "4e", 0.3786, 0.6025, 0.8462]]}}, "measured": ["Measured at 213 K: a = 8.447 Å, b = 5.465 Å, c = 12.172 Å and β = 124.14° (Doyle et al., Organic letters, 2005; COD 1506737). The relaxed volume is 6.7% smaller. In the measured cell, the relaxed fractional coordinates put every atom but H within 0.07 Å of its measured place, and every H within 0.21 Å. A measured place of H is often rough, above all where it was found with X-rays, which hardly see H and put it too near the atom that it is bonded to."], "notes_on_the_results": {"notes": ["Its volume ends 7% smaller than in the measured structure from which it began. The calculation leaves out thermal and zero-point expansion.", "The strongest bonds, judged by their lengths, form separate C₁₀H₁₂O₄ groups, and the shortest contact between those is H–O at 2.35 Å. Between atoms other than H it is C–O at 2.99 Å.", "Another structure of this formula, in space group P2_1/c too, made of separate C₅H₆O₂ molecules, lies 17 meV per atom above the crystal.", "No moments survive from a start with parallel spins.", "The band gap is indirect, from the zone-boundary point k = (0.5, 0, 0) to the zone-boundary point k = (0.5, 0.5, 0). The least direct gap lies at the zone-boundary point k = (0.5, 0, 0). Here k is in the reciprocal axes of the conventional cell."]}, "run_times": {"relaxation_and_ground_state": ["The learned potential PET-MAD, first guess at the structure, which DFT may not use (52 atoms): 31 s on 4 vCPUs (AMD EPYC).", "r²SCAN+rVV10 single point (52 atoms, 24 k-points, spin-polarised): 6 s on 16 vCPUs (AMD EPYC).", "r²SCAN+rVV10 relaxation, 2 runs (52 atoms): 6 s (96 k-points, 2 steps) and 13 s (24 k-points, 14 steps) on 16 vCPUs (AMD EPYC).", "r²SCAN+rVV10 single point with band energies, 2 runs (52 atoms, 24 k-points): 9 s (bands at 33 k-points) and 23 s (bands at 78 k-points) on 16 vCPUs (Intel Xeon).", "Together these used 17 vCPU-minutes."]}}